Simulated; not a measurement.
{"material": "amorphous Al₅₂B₄₈ oxynitride with 49% N", "nominal_atomic_percent": {"Al": 23.58, "B": 21.77, "N": 26.78, "O": 27.87}, "how_its_cells_were_made": "The learned potential PET-MAD-S 1.6 cooled 6 melts of about 97 atoms (starting temperature 3400 to 4000 K) at 95 to 110 K/ps, with its pressure corrected to DFT's, to 45% of their starting temperature, and then to 300 K in a few ps. VASP, in r²SCAN+rVV10 without spin, then relaxed each glass's atoms and volume at 0 K. Springs kept the hot anions from pairing. So fast a quench leaves more disorder than a real glass has, and the composition may really crystallise or unmix.", "caution": "Some of these results are doubtful; see the notes after them.", "cell": "Number 3 of 6. One cell's values scatter about the glass's.", "atoms_in_the_cell": {"Al": 23, "B": 21, "N": 26, "O": 27}, "structure": {"method": "A learned potential's quench, last relaxed in r²SCAN+rVV10 by our DFT code.", "cubic_cell_side_angstrom": 10.103, "positions_angstrom": {"Al": [[7.56, 6.8, 6.53], [3.22, 7.22, 3.73], [3.41, 0.18, 5.58], [7.69, 0.51, 9.36], [5.41, 1.03, 7.29], [8.24, 1.23, 6.33], [8.24, 7.24, 3.58], [5.79, 5.41, 4.61], [7.8, 4.99, 9.46], [4.11, 9.03, 8.27], [1.9, 8.26, 0.56], [9.52, 7.65, 8.69], [0.76, 5.54, 0.01], [9.1, 2.59, 3.56], [5.79, 6.48, 1.75], [9.4, 8.71, 0.9], [1.84, 7.8, 6.25], [6.81, 8.0, 9.03], [7.41, 0.09, 2.41], [9.23, 2.84, 0.59], [4.51, 3.69, 2.59], [8.36, 4.12, 6.2], [3.13, 6.01, 8.45]], "B": [[8.36, 5.06, 2.08], [6.47, 2.26, 0.8], [2.52, 9.41, 3.02], [3.84, 3.36, 7.55], [1.23, 0.99, 1.55], [0.88, 4.13, 5.23], [3.16, 5.5, 1.17], [4.23, 7.58, 0.13], [0.43, 0.69, 9.43], [1.81, 3.37, 1.6], [4.62, 7.08, 6.39], [0.76, 9.76, 7.07], [1.94, 3.57, 3.9], [4.79, 8.97, 3.3], [7.3, 2.82, 8.5], [8.57, 9.15, 5.61], [4.42, 2.77, 5.23], [2.85, 1.72, 3.37], [0.69, 5.08, 7.34], [2.5, 1.29, 7.96], [6.24, 9.94, 4.83]], "N": [[8.02, 6.57, 8.32], [2.16, 0.65, 2.66], [4.25, 5.4, 2.1], [4.78, 2.76, 6.61], [7.12, 3.16, 9.87], [8.4, 8.95, 9.45], [3.14, 6.61, 0.18], [5.98, 9.69, 3.47], [3.52, 9.14, 4.06], [3.5, 7.49, 7.25], [0.32, 7.32, 0.22], [7.56, 10.06, 5.31], [8.59, 7.76, 5.34], [3.61, 0.49, 7.53], [2.74, 3.08, 2.76], [3.54, 1.76, 4.62], [1.17, 0.64, 8.17], [0.86, 2.36, 1.26], [0.8, 10.02, 0.58], [6.91, 0.91, 0.84], [5.59, 7.29, 0.08], [7.18, 1.53, 7.84], [0.03, 4.58, 6.28], [1.98, 4.66, 1.05], [1.33, 5.67, 8.3], [0.56, 3.33, 4.09]], "O": [[6.6, 6.39, 3.39], [5.05, 3.77, 4.33], [7.44, 5.58, 1.13], [0.62, 8.28, 7.52], [9.51, 10.04, 6.48], [4.04, 4.63, 8.0], [3.54, 8.84, 9.94], [5.56, 2.77, 1.67], [2.11, 8.27, 2.35], [1.74, 9.6, 5.98], [9.47, 4.47, 9.95], [1.86, 6.95, 4.78], [7.85, 3.9, 7.84], [2.71, 2.66, 8.07], [7.21, 5.28, 5.64], [4.47, 6.51, 5.11], [8.36, 8.57, 2.32], [9.35, 1.45, 9.5], [5.26, 0.03, 5.78], [8.76, 1.07, 2.92], [2.29, 4.3, 5.06], [5.88, 7.27, 6.83], [5.84, 9.42, 8.38], [9.07, 5.84, 2.9], [8.35, 2.66, 5.27], [8.52, 3.65, 2.17], [4.66, 7.82, 2.55]]}}, "density": {"method": "The volume that VASP's r²SCAN+rVV10 gave after the learned potential's quench.", "known_error": "It was 4% from the measured density (root mean square) in 45 oxide glasses and dense films.", "g_per_cm3": 2.65}, "thermal_conductivity": {"method": "Calculated by the harmonic theory of Allen and Feldman, in r²SCAN+rVV10 without spin, by our plane-wave PAW DFT code. That relaxed the cell's atoms again at its volume, to 0.003 eV/Å, and found its force constants by perturbation theory, at 500 eV and Γ. They were interpolated to 4×4×4 wavevectors, with the long-ranged forces of the Born charges. A mode's diffusivity sums its couplings to the others by the heat flux, and we gave that sum's delta function a Gaussian's standard deviation of 1.9 meV, which is four spacings of the lower half of the modes. The modes have Bose–Einstein statistics, and the structure is frozen at every temperature. Anharmonicity, the long free paths of sound waves, any electrons' heat and a film's interfaces are left out.", "known_error": "It usually reads low, and it failed its check on films. For about 55 bulk oxide glasses at room temperature, it gave a median 0.8 of the measured value, and 0.65 to 1.1 for eight in ten. About a quarter of those were measured as diffusivities, which we multiplied by our own heat capacities. For 19 oxide and nitride films the median was 0.8 too, but that range was 0.5 to 1.6, and it predicted the changes between one laboratory's films no better than assuming none. In–Zn and In–Ga–Zn oxides read 0.45 to 0.75, and no oxide of Hf or Zr could be checked. Other temperatures are nearly unchecked, and the cold values can be much lower still, as Si₃N₄'s was at 100 K.", "at_300_k_w_per_m_k": 1.15, "along_x_y_and_z_at_300_k_w_per_m_k": [1.11, 1.17, 1.18], "by_temperature_w_per_m_k": {"100 K": 0.469, "150 K": 0.719, "200 K": 0.908, "250 K": 1.05, "300 K": 1.15, "400 K": 1.3, "500 K": 1.39, "600 K": 1.45}}, "dielectric_response": {"method": "Perturbation theory in r²SCAN+rVV10 by our DFT code, on a shifted 2×2×2 mesh, with the ions' part from the harmonic modes at Γ. One soft mode can dominate that part in a cell.", "known_error": "These weren't themselves checked against measurements. In 356 oxide cells both constants were a median 2% above those of a method in VASP, whose static constant erred by about 25% against measured oxides. That one was 1.6 to 1.8 times too high for five of nine films with much La or Zr, and only 0.4 to 0.6 of the four highest measured constants, those of Nb₂O₅, SrTa₂O₆, LaLuO₃ and a bismuth borate.", "electronic_dielectric_constant": 3.22, "static_dielectric_constant": 8.19, "mean_born_charges_e": {"Al": 2.76, "B": 2.05, "N": -2.15, "O": -1.87}}, "notes_on_the_results": {"caution": ["In this cell, as last relaxed in r²SCAN+rVV10 by our DFT code, boron has only two neighbours within 2 Å at 1 of 21 sites. The learned potential's fast quench often leaves such atoms, which a real glass needn't have. In r²SCAN+rVV10, cells with them typically have a harmonic mode at 1,800 to 2,100 cm⁻¹, which cells without them lack."]}, "run_times": ["r²SCAN+rVV10 relaxation, perturbation theory with a field and Allen–Feldman sums in our DFT code (97 atoms): 319 s on 16 vCPUs (AMD EPYC)."]}